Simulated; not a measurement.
{"formula": "TaW3", "space_group": "Immm", "property": "surface energy and work function", "of": {"face": "(1 0 1)", "terminations": ["W, with W at 0.76 Å and Ta at 1.51 Å beneath it as cut", "W, with Ta at 0.74 Å beneath it as cut"]}, "method": {"name": "r²SCAN on a slab", "program": "dft", "known_error": "In our r²SCAN tests, work functions were 0.2 eV too low on average and up to 0.7 (37 faces of 16 crystals), and five elements' mean surface energies within 21% of measurement; compounds' are untested."}, "notes": ["The surface stress is rough: in our test on one face of a metal, it went from 0.8 to 1.9 N/m with the mesh and the thickness.", "The cut breaks 41.5 W–W (2.74 to 3.22 Å), 18.5 Ta–W (2.77 to 2.80 Å) and 4.6 Ta–Ta (3.20 Å) bonds per nm², for the two new faces together.", "The slab's two sides differ, so its energy and stress are their means, and any pair of numbers is in the order of the terminations.", "The slab is bare and stoichiometric. A learned potential (PET-OMat) chose its cut and starting positions, from which r²SCAN relaxed it, with its middle held. A reconstruction may have been missed, and no other thickness was tried.", "The values leave out spin–orbit coupling."], "values": {"mean_surface_energy_J_per_m2": 3.95, "work_function_eV": [3.79, 3.92], "mean_tensile_surface_stress_averaged_over_directions_N_per_m": 3.8, "outer_atoms_move_out_from_slab_middle_A": [{"W": -0.17}, {"W": -0.21}]}, "structure": {"cell": {"a": 3.196, "b": 4.516, "c": 9.052}, "sites": [["Ta", "2a", 0, 0, 0], ["W", "2c", 0.5, 0.5, 0], ["W", "4j", 0.5, 0, 0.2535]], "relaxed_in": "r²SCAN", "starting_structure": "a calculated one from the Open Quantum Materials Database", "slab": {"atoms": 20, "thickness_A": 15.1, "surface_cell": {"a": 4.52, "b": 5.3, "gamma": 115.2}}}, "ground_state": {"method": "r²SCAN", "program": "dft", "energy_above_hull_meV_per_atom": 5, "magnetic_order": "none"}, "notes_on_the_results": {"notes": ["Another cut of this face gives 3.92 J/m²."]}, "run_times": {"this_property": ["The learned potential PET-OMat, first guess at the structure, which DFT may not use (4 atoms): 8 s on 4 vCPUs (AMD EPYC).", "The learned potential PET-OMat, screening and relaxations of candidate slabs, 4 runs (at most 112 atoms): from 23 s (1 face) to 76 s (13 faces) on 16 vCPUs (AMD EPYC), summing to 2.8 min.", "r²SCAN relaxation in a fixed cell (12 atoms, 96 k-points, cell with vacuum, 5 steps): 53 s on 4 vCPUs (Intel Xeon Platinum 8375C).", "r²SCAN relaxation in a fixed cell (16 atoms, 84 k-points, cell with vacuum, 5 steps): 5 s on one H100 GPU.", "r²SCAN relaxation in a fixed cell, 3 runs (cell with vacuum): from 49 s (16 atoms, 84 k-points, 6 steps) to 70 s (40 atoms, 35 k-points, 6 steps) on 16 vCPUs (AMD EPYC), summing to 3.0 min.", "r²SCAN single point, 4 runs: from 23 s (12 atoms, 204 k-points, cell with vacuum) to 75 s (4 atoms, 3,060 k-points) on 4 vCPUs, summing to 2.9 min.", "r²SCAN single point (16 atoms, 187 k-points, cell with vacuum): 4 s on one H100 GPU.", "r²SCAN single point, 4 runs: from 39 s (8 atoms, 1,694 k-points) to 90 s (40 atoms, 77 k-points, cell with vacuum) on 16 vCPUs (AMD EPYC), summing to 3.8 min.", "Together these used 2.8 vCPU-hours and 9 s of an H100.", "These runs were for 5 cuts of its faces together."]}}